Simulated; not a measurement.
{"formula": "C4H10N8O6", "space_group": "P-1", "property": "refractive index and optical absorption", "method": {"name": "r²SCAN+rVV10 by independent particles, moved to HSE06's gap, without excitons, local fields, phonons or spin–orbit coupling", "program": "dft", "known_error": "In our tests on three crystals of molecules or rare-gas atoms the refractive index was 6 to 9% too high, partly because their relaxed cells are denser than the measured ones."}, "notes": ["Local fields, which are strong in a molecule or a molecular ion, would lower the index most along its bonds, and can halve the birefringence, though they hardly changed a carbonate's.", "The onsets rest on HSE06's gap, which is too narrow in such crystals, and leave out excitons, which lower a real edge and so take back much of that error, or reverse it. In our two tests, that gap lay 0.3 and 0.4 eV above the measured edge of absorption.", "Coordinates of k are in the reciprocal axes of the conventional cell.", "The remaining notes are on the crystal's structure and ground state.", "In a crystal of molecules, the gap in r²SCAN+rVV10 was typically 35 to 45% narrower than by G₀W₀ in our tests."], "caution": "Some of these results are doubtful; see the notes after them.", "values": {"refractive_index_at_long_wavelengths": 1.8, "electronic_permittivity": 3.24, "refractive_index_at_589_nm": 1.89, "refractive_index_at_589_nm_by_polarisation": {"at 34° from b": 1.46, "at 7° from c": 2.02, "at 40° from a": 2.11}, "birefringence_at_long_wavelengths": 0.514, "birefringence_at_589_nm": 0.649, "abbe_number": 8.8, "onset_of_direct_absorption_at_1_per_μm_eV": 2.91, "onset_above_band_gap_eV": 0.0, "onset_of_direct_absorption_at_10_per_μm_eV": 3.02, "direct_absorption_at_589_nm_per_μm": 0, "efficiency_of_an_ideal_solar_cell_0.5_μm_thick_by_direct_absorption_percent": 4.7}, "structure": {"cell": {"a": 4.874, "b": 7.308, "c": 14.009, "alpha": 76.83, "beta": 81.82, "gamma": 82.66}, "sites": [["C", "2i", 0.064, 0.2558, 0.1367], ["C", "2i", 0.0805, 0.7417, 0.3401], ["C", "2i", 0.1068, 0.7337, 0.2365], ["C", "2i", 0.1686, 0.687, 0.4964], ["H", "2i", 0.1157, 0.6498, 0.7415], ["H", "2i", 0.1311, 0.6824, 0.9877], ["H", "2i", 0.2049, 0.1445, 0.4659], ["H", "2i", 0.2063, 0.2177, 0.2718], ["H", "2i", 0.2929, 0.1443, 0.0275], ["H", "2i", 0.2901, 0.5708, 0.8941], ["H", "2i", 0.4356, 0.0874, 0.1391], ["H", "2i", 0.4406, 0.5631, 0.3922], ["H", "2i", 0.4136, 0.9892, 0.6389], ["H", "2i", 0.4443, 0.785, 0.622], ["O", "2i", 0.0978, 0.1887, 0.9084], ["O", "2i", 0.2736, 0.6272, 0.5753], ["O", "2i", 0.2915, 0.0741, 0.7831], ["O", "2i", 0.3747, 0.631, 0.1049], ["O", "2i", 0.4465, 0.1193, 0.3674], ["O", "2i", 0.4937, 0.46, 0.7494], ["N", "2i", 0.0549, 0.2806, 0.2283], ["N", "2i", 0.0666, 0.197, 0.5187], ["N", "2i", 0.1002, 0.1731, 0.822], ["N", "2i", 0.1245, 0.1631, 0.6139], ["N", "2i", 0.1395, 0.665, 0.9176], ["N", "2i", 0.2636, 0.6493, 0.4054], ["N", "2i", 0.2762, 0.1487, 0.0996], ["N", "2i", 0.3353, 0.6323, 0.1943]], "relaxed_in": "r²SCAN+rVV10", "starting_structure": "a measured one from the Crystallography Open Database"}, "ground_state": {"method": "r²SCAN+rVV10", "program": "dft", "energy_above_hull_meV_per_atom": 311, "magnetic_order": "none"}, "notes_on_the_results": {"notes": ["Every transition is moved up by 0.82 eV, which makes the least direct gap 2.91 eV, as in HSE06. That is also its band gap.", "The transition across r²SCAN+rVV10's least direct gap, at the zone-boundary point k = (0.5, 0, 0), is weak: its Kane energy 2|p|²/m is 0.27 eV, as a mean over polarisations. The first transition at that point whose mean Kane energy is 1 eV or more lies 1.27 eV higher.", "Some polarisation reaches 1 per μm at 2.91 eV, but from 3.50 to 3.73 eV none does, and only at 4.11 eV do they all. The first polarisation lies at 35° from a and the last nearly perpendicular to the ab plane, 78° apart. In between, the strongest absorption falls back to 0.00 per μm, at 3.59 eV.", "Up to 10 eV, the mean ε₂, smoothed by 0.1 eV, has 7 peaks, of which the lowest in energy and the most prominent are 2.1 at 3.2 eV, 4.8 at 4.5 eV, 2.0 at 6.9 eV and 2.3 at 7.6 eV.", "Sunlight (AM1.5G) offers 2.4 mA/cm² above the band gap of 2.91 eV, of which a film 500 nm thick on a mirror, with no reflection at its front, absorbs 2.0. With only the radiative loss of a perfect absorber with that gap, a film's efficiency would be 4.7%.", "A weaker band lies below the main absorption, and the onset at 1 per μm may be either's.", "The remaining notes are on the crystal's structure and ground state.", "Its volume ends 5% smaller than in the measured structure from which it began. The calculation leaves out thermal and zero-point expansion."]}, "run_times": {"this_property": ["HSE06 single point with band energies (56 atoms, 24 k-points, bands at 4 k-points): 48 s on 32 vCPUs (Intel Xeon).", "r²SCAN+rVV10 single point with independent-particle optics (56 atoms, 40 k-points, 20-point k-mesh for the optics, 226 bands, k·p interpolation between the k-points): 52 s on 16 vCPUs (Intel Xeon).", "r²SCAN+rVV10 single point with independent-particle optics (56 atoms, 40 k-points, 1 k-point for the optics, 71 empty bands): 22 s on 16 vCPUs (AMD EPYC).", "Together these used 45 vCPU-minutes."]}}